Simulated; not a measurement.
{"formula": "ScSe2", "space_group": "C2/m", "property": "point defect", "of": {"defect": "Sc vacancy"}, "method": {"name": "r²SCAN supercell at one k-point, searched from several starting structures in PBEsol, corrected for its size, and set against HSE06's band edges", "program": "VASP 6.6.1, with our DFT code for the band edges and the permittivity, and pydefect 0.10.1 for the correction", "known_error": "This sort of defect wasn't checked systematically, but donors' levels deeper than 0.1 eV were 0.4 eV from measured ones on average, and anion vacancies' 0.6 eV, and localised holes were up to 0.8 eV too deep; formation energies were 0.5 eV off for Schottky and Frenkel pairs, nearly all in halides, and a like calculation of neutral oxygen vacancies was 0.8 eV off."}, "notes": ["Charges from +3 to −3 were calculated, in a supercell of 48 atoms whose images lie 9.5 Å apart. There, at one mean-value k-point, away from Γ, VASP relaxed 26 defect structures with PBEsol, and then, with r²SCAN, the best at each charge that the defect held. A relaxation stops, often at its first step in the second functional, once it is predicted to gain under 4 meV more in the first or 8 meV in the second, and that gain is counted. One that runs out of steps may have up to 50 meV left. The size correction (after Kumagai and Oba) uses a static permittivity of 12 to 24 by axis.", "Only the nearest neighbours are listed, so longer bonds may be left out."], "caution": "Some of these results are doubtful; see the notes after them.", "values": {"host_band_gap_eV": 0.9, "stable_charges": null, "transition_levels": [{"charges": "-1/-2", "above_valence_band_eV": null, "below_conduction_band_eV": null}, {"charges": "-2/-3", "above_valence_band_eV": null, "below_conduction_band_eV": null}], "formation_energy_with_fermi_level_at_valence_band_top_eV": {"-1": null, "-2": null, "-3": 2.18}, "formation_energy_with_fermi_level_in_mid_gap_eV": null, "growth_for_these_energies": {"favours_the_defect": "most", "chemical_potentials_from_elements_at_0_K_eV": {"Sc": -4.92}, "in_equilibrium_with": ["the phases into which the crystal would decompose, in its place", "elemental Se", "solid Sc₂Se₃ from the Materials Project"]}, "unpaired_electrons": {"-2": 1, "-3": 0}}, "structure": {"cell": {"a": 14.258, "b": 3.891, "c": 5.368, "beta": 99.61}, "sites": [["Sc", "4i", 0.1761, 0, 0.2168], ["Se", "4i", 0.1872, 0, 0.7228], ["Se", "4i", 0.459, 0, 0.7884]], "relaxed_in": "r²SCAN", "starting_structure": "a calculated one from the Alexandria database"}, "ground_state": {"method": "r²SCAN", "program": "our DFT code", "energy_above_hull_meV_per_atom": 58, "magnetic_order": "none"}, "notes_on_the_results": {"notes": ["Aligned by the mean electrostatic potential, HSE06's valence-band top lies 0.21 eV below r²SCAN's, and its conduction-band bottom 0.27 eV above r²SCAN's, whose gap is 0.41 eV with the supercell's settings. Unless it is said below, a deep level stays put while those edges move, so its depth changes by that edge's shift.", "It isn't known whether the defect can turn positive.", "At a charge of −3, its 6 nearest Se (at first 2.68 to 2.73 Å away) move by up to 0.7 Å outwards. At a charge of −2 the defect has the localised hole. 29% of its orbital is on one Se, with 34% in all on three more Se, up to 5.3 Å away. The first Se's bond to Se, of 2.34 Å, shortens by 0.04 Å, and its 2 bonds to Sc, of 2.79 to 2.85 Å, lengthen by 0.04 Å.", "At a charge of +3 it or the atoms near it can rearrange, but the best such structure that was found misses being stable by 0.72 eV where it comes nearest: one Se atom nearby moves 2.7 Å, into the empty site, and then has 5 Se at 2.41 to 2.92 Å.", "These energies put the crystal 58 meV per atom above its competing phases of other formulas, so it is taken as level with them, which narrows the chemical potentials' range or fixes them.", "The following capture's numbers are only for information, and aren't settled, since the energy of one of its two charges isn't. At a charge of −2 the defect can capture an electron from the conduction-band bottom, which frees 0.74 eV. The atoms then move, by 3.5 amu^½ Å in mass-weighted distance, and give 0.33 eV to phonons, so the emission peaks at 0.41 eV. Of that relaxation, 0.13 eV is the correction for the cell's size, mostly for the ions' polarisation beyond it. The motion and its forces are only those within the cell. By the forces that set off that motion, the phonons' mean energy is 25 meV, and so the Huang–Rhys factor is 13. That makes the band 0.21 eV wide at half its height in the cold, and 0.32 eV at 300 K. The two states' parabolas cross 0.13 eV up, which is the classical barrier to capture without light. Any error in HSE06's gap passes into these energies.", "These further numbers aren't settled. States at a charge of 0 and −1 aren't counted, since this method can't put a further, loosely held hole on the same footing as the trapped first one. If they are counted, then by r²SCAN's own states, at +3, +2, +1, 0, −1, −2 and −3, without the trapped one, (0/−1) lies 0.02 eV above the valence-band top, (−1/−3) lies 0.21 eV above the valence-band top and the metastable (−1/−2) lies 0.35 eV below the conduction-band bottom. A carrier in a wide orbital is counted from its band edge there, and moves with it from r²SCAN to HSE06. The energy of so spread a hole depends on the cell. At its one k-point, the perfect crystal's highest filled level lies 0.36 eV below the valence-band top.", "The charge −2 may not be stable, since r²SCAN's own state with two holes binds each more deeply, so its energy and levels aren't settled. That charge may be the lowest in mid-gap, so the energy there isn't settled. Two or more of the vacancy's holes can bond the anions around it in many ways, and the search began from few of those. In our tests on cations' vacancies a wider one lowered some states by over 1 eV, and changed the stable charges of 25 of 38, mostly by adding a positive one low in the gap. So at the charges that hold that many holes the energy may be too high, and a stable charge or a level may be missing or wrong. Whether a charge more positive than −1 is stable isn't known, since that turns on an energy that this method can't give.", "These numbers aren't settled, and are only for information. The charges that came out stable are 0, −1, −2 and −3. With the Fermi level at the valence-band top, the formation energy came out at 2.65 eV at a charge of +3, 1.93 eV or less at 0, 1.95 eV or less at −1 and 2.03 eV at −2. A bound isn't a run's energy, but that of the next charge with a weakly bound carrier added. A localised carrier's energy is from an orbital of the distorted cell without it, and moves with its band edge from r²SCAN to HSE06. Counted from the valence-band top, the runs put the level (−2/−3) at 0.15 eV. In mid-gap the formation energy came out at 0.83 eV.", "With the Fermi level less than 0.17 eV below the conduction-band bottom its energy is below zero, so it would form until it had pushed the Fermi level back. No growth is in equilibrium with so unstable a crystal. Its own atoms' chemical potentials are on average 0.06 eV higher than those that are used, and one element's may be many times that, which would shift the formation energies, but not the levels.", "The remaining notes are on the crystal's structure and ground state.", "In r²SCAN, a gap as narrow as this crystal's is often half the real one, or less."]}, "run_times": {"this_property": ["Our DFT code, r²SCAN single point (6 atoms, 72 k-points): 6 s on 4 vCPUs (AMD EPYC).", "Our DFT code, HSE06 single point with band energies (6 atoms, 135 k-points, bands at 6 k-points): 2.0 min on 16 vCPUs (AMD EPYC).", "Our DFT code, r²SCAN single point with band energies (6 atoms, 144 k-points, bands at 4 k-points): 7 s on 4 vCPUs (AMD EPYC).", "Our DFT code, r²SCAN DFPT Γ-point phonons, permittivity and Born charges with their ground state (6 atoms, 162 k-points, further k-points of its own for the field's response): 33 s on 16 vCPUs (AMD EPYC).", "pydefect, finite-size charge corrections, 34 runs: 2 to 4 s each on 4 vCPUs (AMD EPYC), summing to 94 s.", "Its runs, timed or not, include those on the perfect crystal, and any on an element, but not those behind its hull of competing phases."]}}